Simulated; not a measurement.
{"formula": "Na2Zn3GeP4", "space_group": "Cm", "property": "relaxed structure and formation energy", "method": {"name": "r²SCAN", "program": "dft", "known_error": "On compounds other than oxides and halides in our tests, it missed measured formation enthalpies by 0.06 eV per atom and volumes by 1.6% on average. Its competing phases and elements may have used any of our builds. Put on one zero, their energies agreed within 0.13 meV per atom in nine of ten, but about one magnetic run in fifty ended in another state."}, "notes": ["A learned potential took the relaxation's first steps, and DFT finished it. No distortion of lower symmetry was looked for, except any that an order of spins or orbitals brings, so the crystal may be unstable against one.", "The hull is built from a list of measured and predicted phases of these elements, in the same method. Most of those were relaxed by a learned potential and then loosely by DFT, which in a few left the potential's cell as it was.", "A label such as Na1 counts that element's sites, in the structure's order.", "Our list of phases has no other structure of this formula, so none was compared."], "caution": "Some of these results are doubtful; see the notes after them.", "structure": {"cell": {"a": 16.101, "b": 3.94, "c": 6.829, "beta": 115.08}, "sites": [["Na", "2a", 0, 0, 0], ["Na", "2a", 0.4929, 0, 0.4919], ["Zn", "2a", 0.1549, 0, 0.4965], ["Zn", "2a", 0.2951, 0, 0.9708], ["Zn", "2a", 0.6643, 0, 0.9809], ["Ge", "2a", 0.8078, 0, 0.4643], ["P", "2a", 0.1229, 0, 0.7896], ["P", "2a", 0.3591, 0, 0.6956], ["P", "2a", 0.6458, 0, 0.3064], ["P", "2a", 0.8583, 0, 0.1886]], "relaxed_in": "r²SCAN", "before_relaxation": {"source": "a calculated one, made by putting other elements into a structure from the Materials Project or the Crystallography Open Database and relaxing it with the learned potential PET-OMat", "space_group": "Cm", "cell": {"a": 16.141, "b": 3.997, "c": 6.894, "beta": 115.15}, "sites": [["Na", "2a", 0, 0, 0], ["Na", "2a", 0.4918, 0, 0.486], ["Zn", "2a", 0.1583, 0, 0.4981], ["Zn", "2a", 0.2928, 0, 0.9674], ["Zn", "2a", 0.664, 0, 0.9775], ["Ge", "2a", 0.8078, 0, 0.4649], ["P", "2a", 0.1194, 0, 0.7836], ["P", "2a", 0.358, 0, 0.6927], ["P", "2a", 0.6447, 0, 0.3035], ["P", "2a", 0.8563, 0, 0.1836]]}}, "values": {"formation_energy_eV_per_atom": -0.401, "energy_above_hull_meV_per_atom": 47, "cohesive_energy_eV_per_atom": 2.8, "band_gap_eV": 0.0, "states_at_fermi_level_per_eV_per_atom": 0.03, "unenhanced_sommerfeld_coefficient_mJ_per_K2_per_mol_of_atoms": 0.08, "density_g_per_cm3": 3.71, "volume_Å3_per_atom": 19.62, "magnetic_order": "none", "dimensions_of_bonding": 3, "is_polar": true, "nearest_neighbours_Å": {"Zn–P": 2.27, "Ge–P": 2.35, "Na–P": 2.9}, "neighbours": {"Na1 and Na2": "6 P at 2.90 to 3.21 Å [NaP₆ octahedron, angles 79 to 102°]", "Zn1": "4 P (1 at 2.27, 2 at 2.33 and 1 at 2.98 Å) and 1 Zn at 3.06 Å [ZnP₄, with angles of 93, 103, 115 and 121°]", "Zn2": "4 P (2 at 2.42, 1 at 2.50 and 1 at 2.51 Å) and 3 Zn (2 at 2.91 and 1 at 3.06 Å) [ZnP₄ tetrahedron, angles 105 to 113°]", "Zn3": "4 P (2 at 2.30, 1 at 2.36 and 1 at 2.83 Å) and 2 Zn at 2.91 Å [ZnP₄ tetrahedron, uneven bonds, angles 95 to 118°]", "Ge": "4 P (1 at 2.35, 1 at 2.36 and 2 at 2.44 Å) [GeP₄ tetrahedron]", "P1": "4 Zn (1 at 2.27, 2 at 2.30 and 1 at 2.51 Å) and 3 Na (1 at 2.90 and 2 at 2.96 Å)", "P2": "2 Ge at 2.44 Å, 2 Zn at 2.50 and 2.98 Å and 3 Na (1 at 3.02 and 2 at 3.06 Å)", "P3": "3 Zn (2 at 2.33 and 1 at 2.36 Å), 1 Ge at 2.36 Å and 3 Na (2 at 3.10 and 1 at 3.21 Å)", "P4": "1 Ge at 2.35 Å, 3 Zn (2 at 2.42 and 1 at 2.83 Å) and 3 Na (2 at 3.01 and 1 at 3.06 Å)"}, "shortest_distances_of_other_pairs_Å": {"Zn–Ge": 3.12, "Na–Zn": 3.25, "Na–Ge": 3.51, "Na–Na": 3.94, "Ge–Ge": 3.94}, "lowest_mixture_of_other_formulas": [{"formula": "NaZnP", "space_group": "P6_3/mmc", "share_of_atoms": 0.6, "formation_energy_eV_per_atom": -0.553, "structure_is_by_analogy": true}, {"formula": "ZnGeP2", "space_group": "I-42d", "share_of_atoms": 0.4, "formation_energy_eV_per_atom": -0.29, "structure_is_from": "the Materials Project"}], "energy_above_that_mixture_meV_per_atom": 47}, "notes_on_the_results": {"notes": ["The states at the Fermi level are averaged over about 0.1 eV. Its bands overlap so little that this average may be what gives it most of them, so they and the Sommerfeld coefficient are only rough.", "Through its 6 P, Na1 shares edges with 6 Na, 5 Zn and 1 Ge, and corners with 7 Zn and 5 Ge. Through its 6 P, Na2 shares edges with 6 Na, 4 Zn and 2 Ge, and corners with 11 Zn and 1 Ge. Through its 4 P, Zn1 shares edges with 3 Na, 1 Zn and 2 Ge, and corners with 6 Na and 6 Zn (Zn–P–Zn 112 to 121°). Through its 4 P, Zn2 shares edges with 3 Na and 3 Zn, and corners with 6 Na, 2 Zn (Zn–P–Zn 109°) and 4 Ge. Through its 4 P, Zn3 shares edges with 3 Na, 2 Zn and 1 Ge, and corners with 6 Na and 6 Zn (Zn–P–Zn 112 to 121°). Through its 4 P, Ge shares edges with 3 Na and 3 Zn, and corners with 6 Na, 4 Zn and 2 Ge (Ge–P–Ge 108°).", "The formation energy is relative to bcc Na, hcp Zn, diamond Ge and black P (measured enthalpies usually start from red P or else from white P, which lies higher).", "No lower state came from starting with parallel spins.", "It has no gap, as the valence and conduction bands overlap, by at least 0.04 eV.", "Its bands, in r²SCAN, touch or overlap only slightly, and that functional can close a real gap."]}, "run_times": {"relaxation_and_ground_state": ["The learned potential PET-MAD, first guess at the structure, which DFT may not use (10 atoms): 14 s on 4 vCPUs (AMD EPYC).", "r²SCAN single point, 2 runs (10 atoms): 8 s (48 k-points, spin-polarised) and 25 s (200 k-points, light settings) on 4 vCPUs.", "r²SCAN single point, 3 runs (10 atoms): from 7 s to 12 s (both of those: 200 k-points, spin-polarised, light settings) on 16 vCPUs, summing to 28 s.", "r²SCAN relaxation (10 atoms, 192 k-points, 6 steps): 16 s on 16 vCPUs (Intel Xeon).", "r²SCAN single point with band energies, 4 runs (10 atoms, 240 k-points): from 11 s (bands at 40 k-points) to 52 s (bands at 1,076 k-points) on 16 vCPUs (Intel Xeon), summing to 94 s.", "Together these used 40 vCPU-minutes."]}}